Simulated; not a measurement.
{"formula": "Ca2MnAl2Si3O13", "space_group": "P2_1/m", "property": "effective masses", "method": {"name": "r²SCAN+U without spin–orbit coupling or phonons, as the bare bands' conductivity masses, averaged over each edge's carriers at 300 K", "program": "The DFT code and BoltzTraP2 26.3.1"}, "notes": ["A carrier's mass is the harmonic mean over directions.", "The distance to the next band is the least at one k-point, among the states within 0.1 eV of the edge.", "A density-of-states mass is that of one band with both spins which would hold as many carriers.", "The moments are held in their order, which a real crystal may have lost at 300 K. Another order, even of nearly the same energy, can halve or double a heavy mass.", "Values are capped at 50 mₑ. A heavier mass is only rough, and the interpolation's noise can make it far too light.", "These masses can depend strongly on the U, and with the same U two codes differed by a quarter in one of our tests. Real carriers in such a crystal may hop as small polarons, which are left out.", "Coordinates of k are in the reciprocal axes of the conventional cell.", "The remaining notes are on the crystal's structure and ground state.", "In our tests on oxides, the gap in r²SCAN with a U missed measured ones by 0.5 eV on average, and was about as often too wide as too narrow.", "r²SCAN+U can choose the wrong magnetic order, or give one to a crystal that really has none."], "caution": "Some of these results are doubtful; see the notes after them.", "structure": {"cell": {"a": 8.878, "b": 5.729, "c": 10.078, "beta": 111.6}, "sites": [["Ca", "2e", 0.2203, 0.25, 0.5882], ["Ca", "2e", 0.5842, 0.25, 0.8381], ["Mn", "2a", 0, 0, 0], ["Al", "2d", 0.5, 0, 0.5], ["Al", "2e", 0.977, 0.25, 0.2807], ["Si", "2e", 0.3027, 0.25, 0.981], ["Si", "2e", 0.6014, 0.25, 0.2652], ["Si", "2e", 0.8668, 0.25, 0.675], ["O", "2e", 0.028, 0.25, 0.1269], ["O", "2e", 0.3114, 0.25, 0.8282], ["O", "2e", 0.3698, 0.25, 0.4458], ["O", "2e", 0.4936, 0.25, 0.0919], ["O", "2e", 0.6722, 0.25, 0.6167], ["O", "2e", 0.7885, 0.25, 0.2863], ["O", "2e", 0.9428, 0.25, 0.8587], ["O", "4f", 0.0591, 0.5158, 0.3697], ["O", "4f", 0.2182, 0.0187, 1.0203], ["O", "4f", 0.44, 0.5185, 0.6645]], "relaxed_in": "r²SCAN+U (U = 1.7 eV on Mn)", "starting_structure": "a calculated one from the Materials Project"}, "values": {"electron_mass_mₑ": 26, "electron_masses_by_direction_mₑ": {"along b": 10, "at 10° from the normal to the ab plane": "over 50", "at 10° from a": "over 50"}, "electron_density_of_states_mass_mₑ": 11, "effective_density_of_conduction_states_at_300_K_per_cm3": 9.2e+20, "conduction_bottom_at": "zone-boundary point k = (0, 0, 0.5)", "distance_to_the_next_conduction_band_of_its_spin_eV": 0.02, "distance_to_the_conduction_bottom_of_the_other_spin_eV": 0.53, "hole_mass_mₑ": 19, "hole_masses_by_direction_mₑ": {"along b": 6.9, "at 8° from c": "over 50", "at 8° from the normal to the bc plane": "over 50"}, "hole_density_of_states_mass_mₑ": 17, "effective_density_of_valence_states_at_300_K_per_cm3": 1.7e+21, "valence_top_at": "near k = (0.5, 0.44, −0.03)", "distance_to_the_next_valence_band_of_its_spin_eV": 0.0, "distance_to_the_valence_top_of_the_other_spin_eV": 0.01}, "ground_state": {"method": "r²SCAN+U", "program": "dft", "energy_above_hull_meV_per_atom": 67, "magnetic_order": "ferromagnetic", "kind_of_order_is_decided_in_this_method": false}, "notes_on_the_results": {"notes": ["Electrons, whose edge lies at the zone-boundary point k = (0, 0, 0.5): 10.5 mₑ along b, 60 at 10° from the normal to the ab plane and 200 at 10° from a, with a harmonic mean of 25.7. Their density-of-states mass, that of one band with both spins which would hold as many carriers as all their valleys do, is 11.0 mₑ. At the edge's own wavevector, the next band of its spin lies 0.62 eV higher. Among the states within 0.1 eV of the edge, that vertical distance falls to about 0.02 eV. The other spin's edge lies about 0.53 eV higher.", "Holes, whose edge lies at a point near k = (0.5, 0.44, −0.03): 6.90 mₑ along b, 130 at 8° from c and 320 at 8° from the normal to the bc plane, with a harmonic mean of 19.2. Their density-of-states mass, that of one band with both spins which would hold as many carriers as all their valleys do, is 16.6 mₑ. At the edge's own wavevector, the next band of its spin lies 0.01 eV lower. Among the states within 0.1 eV of the edge, that vertical distance falls to zero. The other spin's edge lies about 0.01 eV lower.", "HSE06 puts the conduction bottom near k = (0, 0.17, 0.5), so the electrons' masses may differ from these.", "The gap of these bands, 0.30 eV, is well under HSE06's, 1.47, but HSE06 can overstate the gaps of such compounds, so either may be the nearer.", "The real crystal may be a metal, without these band edges.", "The remaining notes are on the crystal's structure and ground state.", "The crystal's relaxation moved far from the starting structure.", "The magnetic order is undecided, since the lowest states are too close to rank with confidence."], "on_the_method": {"known_error": "We have no test on magnets or on bands as narrow as its electrons' and holes', whose masses depend strongly on the functional and the U, and whose real carriers often hop as small polarons."}}, "run_times": {"this_property": ["r²SCAN+U single point with band energies, 7 runs (42 atoms, 96 k-points, spin-polarised): from 67 s (bands at 2 k-points) to 7.3 min (bands at 320 k-points) on 16 vCPUs (Intel Xeon), summing to 26 min.", "BoltzTraP2, band interpolation and Boltzmann transport (42 atoms, 6 bands, 675 irreducible k-points): 32 s on 4 vCPUs (AMD EPYC).", "Together these used 7.0 vCPU-hours."]}}